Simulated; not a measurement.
{"formula": "NbB2", "space_group": "P6/mmm", "property": "electron–phonon coupling and superconductivity", "method": {"name": "Harmonic phonons and their coupling to the electrons by linear response in r²SCAN, without spin–orbit coupling, and then the isotropic Eliashberg equations, with an assumed μ* of 0.13, the conventional value (arXiv:cond-mat/9604124), which we take at the phonons' root mean square energy", "program": "dft", "known_error": "In our tests on 39 superconductors it gave 0.3 to 5.5 times the measured transition temperature, and typically 1.3 times, on 20 its λ was typically 1.5 times the value inferred from experiment, and a few metals that hardly superconduct, or don't, got transitions of up to 12 K."}, "notes": ["The mesh of phonons stands for a supercell 12 Å wide. The electrons' smearing of 0.4 eV, with which the phonons were calculated, can hide a weak charge-density wave.", "Our own script gets the gap at 0 K, which is Δ and not 2Δ, from the isotropic transition by Mitrović's fit, the coherence length from that gap, and the penetration depth from λ and the plasma energy, as means over directions for a crystal without defects."], "structure": {"cell": {"a": 3.103, "c": 3.322}, "sites": [["Nb", "1a", 0, 0, 0], ["B", "2d", "1/3", "2/3", 0.5]], "relaxed_in": "r²SCAN", "starting_structure": "a calculated one from the Materials Project"}, "values": {"electron_phonon_coupling_lambda": 0.81, "lambda_by_the_element_that_moves": {"Nb": 0.58, "B": 0.23}, "three_lowest_branches_share_of_lambda_percent": 72, "most_strongly_coupled_share_of_the_zone_that_gives_half_of_lambda_percent": 38, "superconducting_temperature_K": 12, "superconducting_temperature_at_other_mu_star_K": {"0.10": 16, "0.16": 9.4}, "superconducting_temperature_anisotropic_K": 13, "superconducting_temperature_by_mcmillans_formula_K": 14, "superconducting_temperature_by_allen_and_dynes_formula_K": 14, "superconducting_gap_meV": 2.0, "gap_spread_percent": 50, "london_penetration_depth_nm": 31, "coherence_length_nm": 53, "sommerfeld_coefficient_with_phonon_enhancement_mJ_per_K2_per_mol_of_formula_units": 4.2, "states_of_both_spins_at_fermi_level_per_eV_per_atom": 0.33, "plasma_energy_eV": 8.7, "root_mean_square_fermi_speed_1e6_m_per_s": 0.89, "coupling_weighted_logarithmic_mean_phonon_energy_meV": 30, "coupling_weighted_root_mean_square_phonon_energy_meV": 44, "lambda_times_mean_square_phonon_energy_meV2": 1500, "phonon_energy_below_which_half_of_lambda_lies_meV": 25, "highest_phonon_energy_meV": 100}, "measured": ["The measured resistivity is 12 μΩ cm, at an unstated temperature, on a bulk sample (quoted by Magnuson et al., arXiv:2112.14099, 2021).", "The measured Sommerfeld coefficient is about 2.22 mJ/K² per mole of formula units, below 10 K, by relaxation calorimetry, on a polycrystal (Renosto et al., arXiv:1810.09976, 2018).", "A measured resistivity includes scattering by defects, and in a magnet by spins.", "A measured coefficient includes the enhancement of the electrons' mass by phonons and by spin fluctuations.", "Measured: Sommerfeld coefficient 0.74 mJ/(K² mol of atoms) (roughly, below 10 K, by relaxation calorimetry, on a polycrystal).", "Measured: Sommerfeld coefficient 0.787 mJ/(K²·mol of atoms).", "Measured: Sommerfeld coefficient 0.777 mJ/(K²·mol of atoms).", "Measured: electron–phonon coupling constant 0.36 (polycrystal, by McMillan's formula, McMillan formula from calorimetric Tc and Debye temperature).", "Measured: superconducting temperature 0.62 K (AlB2 type, also reported non-superconducting).", "Measured: superconducting temperature 0.62 K (AlB2 type).", "Measured: superconducting temperature 5.2 K (conflicting reports)."], "ground_state": {"method": "r²SCAN", "program": "dft", "energy_above_hull_meV_per_atom": 2, "magnetic_order": "none"}, "notes_on_the_results": {"notes": ["The anisotropic transition temperature is from equations that let the gap vary over the Fermi surface, and follow the density of states away from the Fermi level. At a quarter of that temperature, the middle 90% of the states at the Fermi level have gaps of 1.40 to 2.41 meV, a spread of 50% of their mean.", "With an eighth of the points on the mesh for the Fermi surface, λ comes out within 1%, and the transition within 0.1 K. The full mesh's density of states is within 3% of the converged one. The phonons' own mesh wasn't refined."]}, "run_times": {"this_property": ["r²SCAN single point (3 atoms, 448 k-points): 4 s on 4 vCPUs (AMD EPYC).", "r²SCAN relaxation, 2 runs (3 atoms): 7 s (1,584 k-points, 5 steps) and 12 s (8,820 k-points, 4 steps) on 4 vCPUs (AMD EPYC).", "r²SCAN DFPT electron–phonon coupling with its ground state, Boltzmann resistivity and Eliashberg equations (3 atoms, 12×12×12 k-mesh, 4×4×4 q-mesh, 32×32×32 fine k- and q-mesh): 14 min on 16 vCPUs (AMD EPYC).", "Together these used 3.8 vCPU-hours."]}}